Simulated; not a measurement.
{"formula": "RbCdAlF6", "space_group": "Imma", "property": "spin–orbit splittings at the band edges", "method": {"name": "r²SCAN with spin–orbit coupling", "program": "dft", "known_error": "In our tests on 11 semiconductors with no atom heavier than tellurium, r²SCAN's split-off energies were typically 5% under the measured ones (in Carrier and Wei, arXiv:cond-mat/0403409), while its gaps are usually too narrow, and its spin splittings have had only one test against measurement (Sakano et al., arXiv:1205.3005)."}, "notes": ["The bands, and so the gap, were made self-consistent with spin–orbit coupling, with no atom moved.", "The crystal has an inversion, which with time reversal keeps every level twofold, so no band's spins are split.", "The remaining notes are on the crystal's structure and ground state.", "The gap of a halide in r²SCAN is typically 25 to 35% too narrow, by our tests."], "caution": "The crystal's structure or ground state is in some doubt; see the notes after the results.", "values": {"r²SCAN_gap_without_the_coupling_eV": 5.36, "r²SCAN_gap_with_the_coupling_eV": 5.36, "valence_top_at": "Γ", "conduction_bottom_at": "Γ", "valence_spin_splitting_meV": 0, "valence_spin_splitting_coefficient_α_eV_Å": 0, "conduction_spin_splitting_meV": 0, "conduction_spin_splitting_coefficient_α_eV_Å": 0}, "structure": {"cell": {"a": 7.183, "b": 7.478, "c": 9.969}, "sites": [["Rb", "4e", 0, 0.25, 0.5988], ["Cd", "4a", 0, 0, 0], ["Al", "4c", 0.25, 0.25, 0.25], ["F", "4e", 0, 0.25, 0.237], ["F", "4e", 0, 0.25, 0.89], ["F", "16j", 0.2422, 0.0807, 0.3777]], "relaxed_in": "r²SCAN", "starting_structure": "a calculated one from the Alexandria database"}, "ground_state": {"method": "r²SCAN", "program": "dft", "energy_above_hull_meV_per_atom": 8, "magnetic_order": "none"}, "notes_on_the_results": {"notes": ["Without the coupling, neither edge is a threefold level that lies clear of the other bands, so no split-off energy is given.", "The remaining notes are on the crystal's structure and ground state.", "The crystal lies 8 meV per atom above another structure of this formula, one built by analogy with a form of RbCuAlF₆, in space group Pnma."]}, "run_times": {"this_property": ["r²SCAN+SOC single point with band energies (18 atoms, 45 k-points, with a search for the band edges over many further k-points): 33 s on 16 vCPUs (Intel Xeon)."]}}